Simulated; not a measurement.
{"formula": "C18H32Cl2N12O4Zn", "space_group": "P-1", "property": "band gap", "method": {"name": "HSE06, without phonons or spin–orbit coupling, but for the values that name the coupling", "program": "dft", "known_error": "In our tests on crystals of molecules or rare-gas atoms, HSE06's gap was 2 to 4.6 eV narrower than our G₀W₀'s and 3.8 narrower than one measured band gap, though 0.3 above one edge of absorption."}, "notes": ["Coordinates of k are in the reciprocal axes of the conventional cell."], "caution": "The crystal's structure or ground state is in some doubt; see the notes after the results.", "values": {"band_gap_eV": 5.52, "gap_type": "indirect", "valence_top_at": "zone-boundary point k = (0, 0.5, 0.5)", "conduction_bottom_at": "zone-boundary point k = (0, 0, 0.5)", "least_direct_gap_eV": 5.56, "least_direct_gap_at": "zone-boundary point k = (0, 0, 0.5)", "band_gap_with_spin_orbit_eV": 5.52}, "structure": {"cell": {"a": 8.439, "b": 8.301, "c": 10.727, "alpha": 71.99, "beta": 80.18, "gamma": 67.61}, "sites": [["Zn", "1a", 0, 0, 0], ["C", "2i", 0.1082, 0.4823, 0.7666], ["C", "2i", 0.1297, 0.3329, 0.8715], ["C", "2i", 0.0695, 0.6514, 0.2389], ["C", "2i", 0.1628, 0.0775, 0.2116], ["C", "2i", 0.2538, 0.9153, 0.7613], ["C", "2i", 0.3046, 0.6679, 0.9176], ["C", "2i", 0.3124, 1.0443, 0.2638], ["C", "2i", 0.3641, 0.9022, 0.1105], ["C", "2i", 0.4202, 0.6295, 0.815], ["O", "2i", 0.0353, 0.8076, 0.5243], ["O", "2i", 0.3432, 0.6489, 0.4068], ["N", "2i", -0.0182, 0.7503, 0.133], ["N", "2i", 0.0187, 0.5097, 0.3013], ["N", "2i", 0.2017, 0.8472, 0.883], ["N", "2i", 0.196, 0.9882, 0.116], ["N", "2i", 0.3845, 0.7876, 0.717], ["N", "2i", 0.4387, 0.9342, 0.1975], ["H", "2i", 0.0289, 0.081, 0.5355], ["H", "2i", 0.035, 0.1588, 0.2371], ["H", "2i", 0.1707, 0.5805, 0.7342], ["H", "2i", 0.0636, 0.4117, 0.3846], ["H", "2i", 0.1463, 0.762, 0.4767], ["H", "2i", 0.2134, 0.2828, 0.9511], ["H", "2i", 0.1674, 0.6789, 0.2728], ["H", "2i", 0.2033, 0.054, 0.7039], ["H", "2i", 0.2868, 0.5792, 1.0121], ["H", "2i", 0.3588, 0.5219, 0.4509], ["H", "2i", 0.3384, 0.0849, 0.3421], ["H", "2i", 0.4342, 0.8189, 0.0453], ["H", "2i", 0.4371, 0.1284, 0.7786], ["H", "2i", 0.4385, 0.6741, 0.4268], ["H", "2i", 0.4521, 0.8031, 0.6273], ["H", "2i", 0.5193, 0.5068, 0.8009], ["Cl", "2i", 0.3534, 0.256, 0.5248]], "relaxed_in": "r²SCAN+rVV10", "starting_structure": "a measured one from the Crystallography Open Database"}, "ground_state": {"method": "r²SCAN+rVV10", "program": "dft", "energy_above_hull_meV_per_atom": 160, "band_gap_eV": 4.64, "magnetic_order": "none"}, "notes_on_the_results": {"notes": ["Spin–orbit coupling doesn't change the gap in r²SCAN on this structure, and so is taken not to change HSE06's.", "The remaining notes are on the crystal's structure and ground state.", "The crystal's relaxation moved far from the starting structure.", "Its volume ends 9% smaller and its cell's b ends 9% shorter than in the measured structure from which it began. The calculation leaves out thermal and zero-point expansion."]}, "run_times": {"this_property": ["HSE06 single point with band energies (69 atoms, 12 k-points, bands at 6 k-points): 45 s on 32 vCPUs (Intel Xeon).", "r²SCAN single point, 2 runs (69 atoms): 15 s (18 k-points) and 42 s (75 k-points) on 16 vCPUs (Intel Xeon).", "r²SCAN single point with band energies, 2 runs (69 atoms, 18 k-points): 29 s (bands at 29 k-points) and 35 s (bands at 98 k-points) on 16 vCPUs (Intel Xeon).", "r²SCAN+SOC single point with band energies (69 atoms, 18 k-points, with a search for the band edges over many further k-points): 47 s on 16 vCPUs (Intel Xeon).", "Together these used 69 vCPU-minutes.", "Of these, the runs added for a study of the band edges with spin–orbit coupling (methods run: r²SCAN, r²SCAN+SOC) used 45 vCPU-minutes.", "A calculation may also rest on runs that weren't added for it."]}}